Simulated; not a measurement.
{"formula": "Au5Zn2Al2", "space_group": "C2/m", "property": "plasma frequency and Fermi velocity", "method": {"name": "r²SCAN", "program": "The DFT code and BoltzTraP2 26.3.1", "known_error": "In our tests on 28 metals, its plasma frequencies missed the measured ones by 13% in the median and were mostly too high, most of all in the magnets Fe and FeSn, at 1.7 and 2.6 times the measured."}, "notes": ["BoltzTraP2 interpolated the bands from 1080 irreducible k-points. The sums over the Fermi surface are at 300 K, without spin–orbit coupling. The plasma frequency is Drude's, unscreened. All electrons are taken to have one mean free path λ, which isn't calculated. Correlations that make electrons heavier are left out."], "values": {"plasma_frequency_eV": 7.01, "rms_fermi_velocity_1e5_m_per_s": 11.1, "resistivity_times_mean_free_path_1e-16_ohm_m2": 11.7, "lowest_plasma_frequency_eV": 6.78, "highest_plasma_frequency_eV": 7.38, "resistivity_times_mean_free_path_along_best_axis_1e-16_ohm_m2": 10.8, "resistivity_times_mean_free_path_along_worst_axis_1e-16_ohm_m2": 12.2}, "structure": {"cell": {"a": 13.253, "b": 4.38, "c": 5.396, "beta": 106.33}, "sites": [["Au", "2a", 0, 0, 0], ["Au", "4i", 0.1938, 0, 0.7913], ["Au", "4i", 0.401, 0, 0.5848], ["Zn", "4i", 0.4037, 0, 0.0953], ["Al", "4i", 0.1974, 0, 0.2984]], "relaxed_in": "r²SCAN", "starting_structure": "a calculated one from the Alexandria database"}, "ground_state": {"method": "r²SCAN", "program": "dft", "energy_above_hull_meV_per_atom": 46, "magnetic_order": "none"}, "notes_on_the_results": {"notes": ["The plasma frequency is 7.38 eV along b, 6.87 along a and 6.78 normal to the ab plane, with a root mean square of 7.01. On their own k-mesh, these sums have 0.26 states per eV and atom at the Fermi level.", "The resistivity times λ is 10.8 × 10⁻¹⁶ Ω m² along b, 12.1 at 4° from c and 12.2 at 4° from the normal to the bc plane, with a harmonic mean of 11.7."]}, "run_times": {"this_property": ["r²SCAN single point with band energies, 5 runs (9 atoms, 324 k-points): from 14 s (bands at 164 k-points) to 18 s (bands at 1,080 k-points) on 16 vCPUs (Intel Xeon), summing to 79 s.", "BoltzTraP2, band interpolation and Boltzmann transport, 3 runs (9 atoms, 6 bands): from 12 s (1,080 irreducible k-points) to 13 s (403 irreducible k-points) on 4 vCPUs (Intel Xeon), summing to 38 s.", "Together these used 24 vCPU-minutes."]}}